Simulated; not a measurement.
{"material": "amorphous SiO₂/largely crystalline HfO₂ with an oxide layer of 75% Po and 25% In", "family": "dipole layers between amorphous silica and largely crystalline hafnia", "design": {"dopant": "Po", "codopant": "In", "share": 25}, "added_cations_1e14_per_cm2": {"In": 1.81, "Po": 5.44}, "method": "Learned potentials made this structure. NEP89 quenched the two films, and PET-MAD relaxed them, and then, with every mass set to 25 u, melted the middle of the stack at 5000 K, held it at 3200 K for 4.5 ps, cooled it to 1400 K in 9 ps and then to 100 K, and relaxed it. r²SCAN at 500 eV (PAW, Γ point, dipole correction) then relaxed it for up to 12 steps, towards 0.12 eV/Å. Atoms tagged 0 stayed where the potentials put them, and those tagged 2 moved as one body. The undoped stacks' and crystalline oxides' values were calculated beforehand in the DFT code, with the same PAW files. A threshold shift is the vacuum step of a blank, which is the same stack with a layer of HfO₂, less this stack's.", "check_against_measurements": "This method missed its check: for six elements, differences between mean shifts were 0.32 V off, where 0.25 was allowed and predicting no change gives 0.44. That supports a large change's direction, and not its size. The other quantities are unchecked. No measured shift was compared for In. No measured shift was compared for Po.", "limits": "There is no silicon channel, gate metal or fixed charge, and the layer was put at the interface by hand. The potentials have no explicit long-range electrostatics. PET-MAD's energies favour large dipoles more than r²SCAN's do, so it probably exaggerates differences between layers. The slab's free faces can set its gap. The melt's height is fixed by an assumed volume for each oxide, which the added thickness mostly repeats.", "note": "This is one small glass. Its step scatters from glass to glass by 0.6 to 1.2 V, depending on the layer, so only the mean of many is a prediction. A state's shares are as the DFT code divides it among the atoms, and another division would give other shares.", "zero_of_the_shifts": "The blank only adds HfO₂ to HfO₂, which should shift nothing, yet its vacuum step lies 0.26 ± 0.05 V from that of the stack with no layer, for an unknown cause. So the zero of these shifts is unsure by about that much, and those from the blank were mostly more negative than the measured ones.", "threshold_shift_of_all_cells_V": {"mean": -0.716, "standard_error": 0.068, "cells": 125, "mean_from_the_stack_with_no_layer": -0.455}, "r2SCAN": {"vacuum_step_hafnia_less_silica_eV": -1.723, "slab_gap_eV": 3.407, "highest_filled_state_shares": {"O": 0.94, "Si": 0.01, "Hf": 0.02, "Po": 0.02, "In": 0.0}, "lowest_empty_state_shares": {"O": 0.5, "Si": 0.0, "Hf": 0.13, "Po": 0.37, "In": 0.0}, "threshold_shift_V": 0.106, "largest_force_left_eV_per_angstrom": 0.349, "dopants": {"In": {"effective_coordination_number": 4.24, "oxygen_bond_angstrom": 2.089, "share_of_its_oxygens_on_Si": 0.4, "share_of_its_oxygens_on_Hf": 0.6}, "Po": {"effective_coordination_number": 4.22, "oxygen_bond_angstrom": 2.124, "share_of_its_oxygens_on_Si": 0.37, "share_of_its_oxygens_on_Hf": 0.7}}, "Si_O_Si_bridges": 40, "oxygens_on_one_Si": 16, "O_O_bonds": 0}, "structure_from_the_learned_potentials": {"cell_angstrom": [10.5, 10.5, 29.0], "elements": "O O O O Si O Si O O O O O Si O O Si Si Si O Si Si O O O Si O Si O O Si O O O Si O O O O O Si Si O O Si O O O O O Si Si O O O O O O Si Si O Si O O O Si Si O O Si O O Si O O Hf Hf O O O O O O O O O Hf Hf O Hf O Hf Hf Hf Hf O O Hf O Hf O O O O O O O O Hf Hf O Hf Hf Hf O O O Hf O O O O O O Hf O Hf O O O O O O Hf Hf O O O Hf O O O O Hf Hf O O Po O O Po Po O Po O In O Po O O O O O In O Po O O", "tags": "10110000110111101011100100001110110111110001000101110100000011100101001011211212112221121211122221221211121222221122222121121111121221211112221211111111111111111111111", "positions_angstrom": [[8.3, 5.865, 15.213], [8.443, 6.073, 7.61], [5.633, 5.342, 11.586], [5.1, 0.115, 11.485], [9.724, 2.888, 8.091], [2.887, 0.908, 7.796], [4.263, 3.494, 6.764], [10.034, 6.24, 5.6], [0.532, 9.327, 9.978], [0.379, 8.839, 17.251], [4.219, 4.968, 6.097], [9.522, 6.279, 10.167], [3.668, 1.716, 8.953], [5.122, 7.584, 10.201], [3.813, 5.305, 13.486], [7.697, 0.242, 5.621], [2.705, 2.119, 11.846], [8.454, 5.959, 5.977], [6.989, 1.773, 10.792], [4.084, 5.009, 11.896], [6.275, 6.737, 10.99], [3.634, 6.554, 7.958], [2.22, 6.694, 5.794], [3.536, 3.522, 11.678], [1.938, 1.7, 6.709], [7.77, 4.581, 5.386], [6.352, 8.117, 5.88], [4.83, 7.526, 5.736], [7.231, 6.464, 9.767], [6.044, 0.555, 10.271], [7.737, 4.071, 9.663], [3.028, 2.708, 6.008], [8.912, 8.74, 8.63], [8.431, 5.515, 9.167], [8.655, 2.882, 6.904], [9.192, 1.932, 9.294], [6.829, 7.526, 12.286], [1.101, 7.189, 11.476], [2.827, 1.58, 10.314], [8.237, 2.701, 10.375], [7.491, 9.409, 8.264], [9.236, 10.458, 5.177], [0.541, 7.594, 7.695], [10.462, 3.273, 12.487], [6.641, 9.567, 5.148], [3.904, 3.24, 8.356], [10.012, 4.357, 8.726], [6.887, 9.836, 9.679], [6.643, 8.289, 7.463], [3.78, 7.043, 9.533], [7.252, 8.469, 13.54], [0.179, 3.846, 17.95], [7.672, 0.173, 7.255], [2.71, 8.221, 9.697], [0.144, 10.117, 7.462], [0.609, 8.67, 5.294], [5.844, 3.1, 6.592], [0.024, 8.908, 8.543], [0.727, 7.261, 6.094], [7.322, 1.73, 5.069], [1.656, 8.608, 10.896], [3.323, 1.374, 13.121], [3.347, 5.828, 10.62], [1.306, 0.767, 5.537], [0.179, 10.134, 5.832], [2.001, 1.176, 16.382], [0.671, 2.4, 7.51], [2.127, 9.548, 12.056], [3.73, 6.478, 6.361], [7.495, 7.1, 5.335], [5.134, 1.082, 9.056], [7.357, 3.101, 5.975], [10.073, 5.422, 20.362], [7.845, 1.988, 20.147], [7.553, 7.207, 23.503], [0.576, 3.874, 19.776], [0.768, 0.95, 17.528], [8.701, 1.958, 23.931], [0.886, 7.826, 14.588], [9.027, 3.709, 22.118], [7.711, 6.525, 18.441], [8.604, 2.145, 16.331], [3.45, 5.454, 23.928], [1.053, 3.705, 21.925], [1.014, 8.957, 23.884], [9.291, 7.949, 18.653], [0.641, 0.273, 19.585], [8.702, 8.956, 23.931], [6.502, 3.338, 19.875], [6.302, 3.71, 21.918], [4.964, 9.2, 16.025], [6.65, 2.048, 16.64], [1.793, 7.409, 19.952], [7.553, 3.708, 23.504], [3.456, 8.961, 23.927], [6.26, 8.959, 23.872], [4.892, 8.96, 22.398], [3.123, 8.317, 15.897], [10.144, 8.958, 22.409], [3.456, 1.958, 23.927], [3.702, 7.066, 19.027], [3.772, 3.708, 22.11], [8.434, 8.426, 16.872], [5.251, 9.148, 20.27], [0.023, 8.794, 20.235], [3.777, 7.208, 22.118], [2.319, 1.56, 19.544], [4.892, 1.96, 22.398], [7.556, 0.206, 23.504], [1.012, 1.959, 23.886], [10.144, 1.959, 22.41], [2.306, 3.706, 23.508], [7.238, 0.124, 19.87], [2.346, 9.393, 19.55], [9.025, 7.211, 22.113], [6.256, 5.458, 23.875], [2.306, 7.208, 23.509], [6.303, 7.206, 21.916], [1.055, 7.21, 21.924], [0.724, 6.874, 18.424], [3.776, 0.21, 22.111], [4.362, 9.7, 14.09], [10.136, 3.603, 14.01], [2.311, 0.207, 23.51], [5.311, 2.994, 15.357], [6.096, 7.447, 19.543], [7.098, 10.024, 13.23], [6.18, 3.489, 17.97], [5.046, 2.059, 20.277], [1.008, 5.462, 23.876], [7.76, 8.619, 19.896], [8.698, 5.46, 23.928], [4.89, 5.457, 22.4], [4.12, 4.54, 15.297], [6.26, 1.96, 23.871], [5.482, 5.419, 20.117], [5.725, 8.13, 17.605], [1.523, 7.199, 16.454], [10.405, 1.973, 20.318], [9.029, 0.208, 22.118], [1.054, 0.207, 21.929], [6.304, 0.207, 21.918], [7.093, 6.788, 16.452], [10.14, 5.461, 22.404], [9.075, 2.956, 11.729], [2.119, 2.736, 15.987], [3.817, 5.087, 18.569], [6.36, 0.656, 18.221], [6.042, 0.363, 15.679], [0.882, 5.585, 10.131], [5.408, 0.819, 13.401], [3.405, 0.45, 16.933], [9.637, 10.295, 16.473], [1.274, 0.29, 15.211], [2.26, 9.407, 14.032], [2.26, 5.15, 19.901], [9.89, 6.411, 13.983], [2.81, 5.503, 16.696], [0.594, 4.68, 11.906], [8.822, 8.226, 13.89], [9.184, 10.314, 18.61], [1.114, 2.196, 12.168], [10.446, 3.51, 16.014], [5.433, 5.645, 16.228], [3.868, 0.351, 19.116], [6.364, 8.073, 14.923], [0.366, 5.675, 15.689]]}, "structure_after_r2SCAN": {"cell_angstrom": [10.5, 10.5, 29.0], "elements": "O O O O Si O Si O O O O O Si O O Si Si Si O Si Si O O O Si O Si O O Si O O O Si O O O O O Si Si O O Si O O O O O Si Si O O O O O O Si Si O Si O O O Si Si O O Si O O Si O O Hf Hf O O O O O O O O O Hf Hf O Hf O Hf Hf Hf Hf O O Hf O Hf O O O O O O O O Hf Hf O Hf Hf Hf O O O Hf O O O O O O Hf O Hf O O O O O O Hf Hf O O O Hf O O O O Hf Hf O O Po O O Po Po O Po O In O Po O O O O O In O Po O O", "tags": "10110000110111101011100100001110110111110001000101110100000011100101001011211212112221121211122221221211121222221122222121121111121221211112221211111111111111111111111", "positions_angstrom": [[8.694, 6.156, 15.118], [8.443, 6.073, 7.61], [5.67, 5.471, 11.634], [5.135, 0.174, 11.428], [9.724, 2.888, 8.091], [2.887, 0.908, 7.796], [4.263, 3.494, 6.764], [10.034, 6.24, 5.6], [0.531, 9.321, 9.982], [0.836, 9.272, 17.124], [4.219, 4.968, 6.097], [9.519, 6.298, 10.171], [3.701, 1.715, 8.924], [5.109, 7.642, 10.191], [3.818, 5.366, 13.463], [7.697, 0.242, 5.621], [2.812, 2.155, 11.826], [8.454, 5.959, 5.977], [7.012, 1.811, 10.795], [4.127, 5.058, 11.885], [6.302, 6.838, 10.967], [3.634, 6.554, 7.958], [2.22, 6.694, 5.794], [3.707, 3.525, 11.674], [1.938, 1.7, 6.709], [7.77, 4.581, 5.386], [6.352, 8.117, 5.88], [4.83, 7.526, 5.736], [7.209, 6.49, 9.726], [6.08, 0.592, 10.219], [7.767, 4.103, 9.722], [3.028, 2.708, 6.008], [8.914, 8.733, 8.629], [8.424, 5.54, 9.17], [8.655, 2.882, 6.904], [9.2, 1.942, 9.303], [6.926, 7.677, 12.195], [1.12, 7.222, 11.47], [2.884, 1.611, 10.299], [8.285, 2.723, 10.4], [7.491, 9.409, 8.264], [9.236, 10.458, 5.177], [0.541, 7.594, 7.695], [10.584, 3.321, 12.417], [6.641, 9.567, 5.148], [3.904, 3.24, 8.356], [10.012, 4.357, 8.726], [6.918, 9.85, 9.684], [6.643, 8.289, 7.463], [3.792, 7.042, 9.521], [7.466, 8.675, 13.359], [0.567, 4.198, 17.798], [7.672, 0.173, 7.255], [2.686, 8.186, 9.665], [0.144, 10.117, 7.462], [0.609, 8.67, 5.294], [5.844, 3.1, 6.592], [0.024, 8.908, 8.543], [0.727, 7.261, 6.094], [7.322, 1.73, 5.069], [1.683, 8.635, 10.883], [3.465, 1.4, 13.082], [3.364, 5.828, 10.604], [1.306, 0.767, 5.537], [0.179, 10.134, 5.832], [2.483, 1.585, 16.276], [0.671, 2.4, 7.51], [2.235, 9.612, 11.963], [3.73, 6.478, 6.361], [7.495, 7.1, 5.335], [5.179, 1.103, 8.994], [7.357, 3.101, 5.975], [10.618, 5.824, 20.194], [8.318, 2.386, 19.877], [8.094, 7.617, 23.331], [1.112, 4.271, 19.605], [1.234, 1.406, 17.391], [9.242, 2.367, 23.759], [1.079, 8.273, 14.489], [9.568, 4.118, 21.946], [8.147, 6.887, 18.269], [8.896, 2.467, 16.199], [3.991, 5.863, 23.756], [1.594, 4.114, 21.753], [1.555, 9.366, 23.711], [9.735, 8.347, 18.464], [1.136, 0.69, 19.407], [9.243, 9.365, 23.759], [6.991, 3.761, 19.692], [6.842, 4.119, 21.746], [5.283, 9.518, 15.942], [6.949, 2.335, 16.456], [2.246, 7.784, 19.767], [8.094, 4.117, 23.332], [3.997, 9.37, 23.755], [6.801, 9.368, 23.7], [5.433, 9.369, 22.226], [3.453, 8.629, 15.802], [10.685, 9.367, 22.237], [3.996, 2.367, 23.755], [4.207, 7.511, 18.898], [4.313, 4.117, 21.938], [8.893, 8.809, 16.679], [5.759, 9.586, 20.096], [0.491, 9.19, 20.053], [4.318, 7.618, 21.946], [2.825, 1.97, 19.376], [5.433, 2.369, 22.225], [8.097, 0.616, 23.332], [1.552, 2.368, 23.714], [10.685, 2.368, 22.238], [2.847, 4.116, 23.336], [7.704, 0.519, 19.683], [2.833, 9.779, 19.414], [9.566, 7.62, 21.941], [6.797, 5.868, 23.703], [2.847, 7.617, 23.336], [6.844, 7.616, 21.744], [1.596, 7.62, 21.752], [1.138, 7.262, 18.243], [4.317, 0.62, 21.939], [4.683, 9.871, 13.991], [10.359, 3.714, 13.935], [2.852, 0.616, 23.337], [5.653, 3.267, 15.153], [6.577, 7.828, 19.402], [7.301, 10.223, 12.994], [6.532, 3.757, 17.809], [5.572, 2.422, 20.116], [1.549, 5.871, 23.704], [8.236, 9.013, 19.71], [9.239, 5.87, 23.755], [5.43, 5.866, 22.228], [4.289, 4.64, 15.255], [6.801, 2.37, 23.699], [6.014, 5.819, 19.93], [6.169, 8.447, 17.447], [1.858, 7.524, 16.281], [10.904, 2.375, 20.153], [9.57, 0.617, 21.946], [1.595, 0.616, 21.756], [6.844, 0.616, 21.746], [7.401, 7.042, 16.311], [10.681, 5.87, 22.231], [9.158, 2.956, 11.743], [2.811, 3.137, 15.898], [4.331, 5.568, 18.329], [6.714, 0.921, 18.04], [6.38, 0.641, 15.454], [0.881, 5.674, 10.03], [5.667, 0.978, 13.245], [3.853, 0.77, 16.808], [10.086, 10.659, 16.348], [1.684, 0.752, 15.108], [2.582, 9.845, 13.892], [2.757, 5.567, 19.666], [10.229, 6.771, 13.806], [3.139, 5.872, 16.629], [0.728, 4.655, 11.718], [9.049, 8.466, 13.595], [9.641, 10.728, 18.44], [1.225, 2.212, 12.164], [10.505, 3.961, 15.919], [5.722, 5.872, 16.239], [4.354, 0.727, 19.013], [6.683, 8.324, 14.807], [0.785, 5.973, 15.449]]}, "run_times": ["melt and quench of 2 cells with the learned potential PET-MAD, 64 runs (167 atoms): 2,156 to 4,934 s each on 4 vCPUs (AMD EPYC, Intel Xeon).", "r²SCAN relaxation, 125 runs (167 atoms): 555 to 2,486 s each on 16 vCPUs (AMD EPYC, Intel Xeon).", "HSE06 single point, 4 runs (167 atoms): 668 to 1,699 s each on 16 vCPUs (AMD EPYC, Intel Xeon)."]}